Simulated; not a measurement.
{"formula": "Sr2Pt4CuGe3", "space_group": "P-4m2", "property": "electric field gradients and quadrupole couplings", "method": {"name": "r²SCAN", "program": "dft", "known_error": "These runs use's own PAW data, which differ from the ground state's."}, "notes": ["The gradients are for atoms at rest. Vzz is the tensor's principal value of largest size. A coupling is the size of eQVzz/h, for the isotope's tabulated quadrupole moment Q (Stone, IAEA, INDC(NDS)-0833, 2021). A site's number counts its element's sites in the structure's order.", "Spin–orbit coupling is left out, which can move the gradients at and beside Pt. In our tests it moved some heavy elements' by next to nothing, and Bi's in Bi₂Se₃ by over half."], "caution": "Some of these results are doubtful; see the notes after them.", "structure": {"cell": {"a": 4.375, "c": 10.112}, "sites": [["Sr", "2g", 0, 0.5, 0.2568], ["Pt", "1a", 0, 0, 0], ["Pt", "1b", 0.5, 0.5, 0], ["Pt", "2g", 0, 0.5, 0.6275], ["Cu", "1c", 0.5, 0.5, 0.5], ["Ge", "1d", 0, 0, 0.5], ["Ge", "2g", 0, 0.5, 0.8731]], "relaxed_in": "r²SCAN", "starting_structure": "a calculated one from the Alexandria database"}, "values": {"sites": {"Sr": {"Vzz_1e21_V_per_m2": 0.77, "asymmetry": 0.87, "isotope": "87Sr", "quadrupole_coupling_size_MHz": 5.65, "highest_NQR_line_MHz": 0.881}, "Pt1": {"Vzz_1e21_V_per_m2": 8.86, "asymmetry": 0.0, "Vzz_axis": "along c"}, "Pt2": {"Vzz_1e21_V_per_m2": 8.79, "asymmetry": 0.0, "Vzz_axis": "along c"}, "Pt3": {"Vzz_1e21_V_per_m2": 14.0, "asymmetry": 0.02, "Vzz_axis": "at right angles to c"}, "Cu": {"Vzz_1e21_V_per_m2": 0.98, "asymmetry": 0.0, "isotope": "63Cu", "quadrupole_coupling_size_MHz": 5.19, "highest_NQR_line_MHz": 2.6}, "Ge1": {"Vzz_1e21_V_per_m2": -4.93, "asymmetry": 0.0, "isotope": "73Ge", "quadrupole_coupling_size_MHz": 23.4, "highest_NQR_line_MHz": 3.89}, "Ge2": {"Vzz_1e21_V_per_m2": -2.73, "asymmetry": 0.27, "isotope": "73Ge", "quadrupole_coupling_size_MHz": 13.0, "highest_NQR_line_MHz": 2.15}}}, "ground_state": {"method": "r²SCAN", "program": "dft", "energy_above_hull_meV_per_atom": 9, "magnetic_order": "none"}, "notes_on_the_results": {"notes": ["By Löwdin's projections in the DFT code, Pt1's d orbitals hold 9.02 electrons, and dxy + dx²−y² − (dxz + dyz)/2 − dz² is −0.06, with z along the axis of Vzz; Pt2's d orbitals hold 9.02 electrons, and dxy + dx²−y² − (dxz + dyz)/2 − dz² is −0.05, with z along the axis of Vzz; Pt3's d orbitals hold 9.08 electrons, and dxy + dx²−y² − (dxz + dyz)/2 − dz² is −0.12, with z along the axis of Vzz. These counts move charge from anions to cations, so they compare only between sites with like neighbours, and to about 0.03 electron. A positive imbalance makes Vzz more positive, but uneven p orbitals, which aren't counted, often outweigh it.", "The gradient at Pt1, Pt2 and Pt3 is what is left of large parts that cancel.", "At Sr, Cu, Ge1 and Ge2, a coarser mesh of k-points may change the gradient by up to a quarter, or by 0.04 × 10²¹ V/m² where it is small.", "We haven't compared a gradient at Pt1, Pt2 and Pt3 with measurement, so the known error doesn't cover it.", "Where the asymmetry is near 1, Vzz's sign and axis say little."]}, "run_times": {"this_property": ["r²SCAN single point with electric field gradients (10 atoms, 2,028 k-points): 1.8 min on 4 vCPUs (Intel Xeon).", "r²SCAN single point with electric field gradients on a coarser k-mesh as a check (10 atoms, 968 k-points): 1.9 min on 4 vCPUs (Intel Xeon).", "r²SCAN single point (10 atoms, 486 k-points): 51 s on 4 vCPUs (AMD EPYC).", "Together these used 18 vCPU-minutes."]}}